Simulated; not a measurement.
{"formula": "CoGe", "space_group": "P6/mmm", "property": "plasma frequency and Fermi velocity", "method": {"name": "r²SCAN", "program": "The DFT code and BoltzTraP2 26.3.1", "known_error": "In our tests on 28 metals, its plasma frequencies missed the measured ones by 13% in the median and were mostly too high, most of all in the magnets Fe and FeSn, at 1.7 and 2.6 times the measured."}, "notes": ["BoltzTraP2 interpolated the bands from 189 irreducible k-points. The sums over the Fermi surface are at 300 K, without spin–orbit coupling. The plasma frequency is Drude's, unscreened. All electrons are taken to have one mean free path λ, which isn't calculated. Correlations that make electrons heavier are left out.", "The remaining notes are on the crystal's structure and ground state.", "r²SCAN puts the magnetic metals Cr, Fe and Co too low in energy beside many of their compounds, so one that has been made can seem unstable, most of all where that element is among its competing phases."], "caution": "Some of these results are doubtful; see the notes after them.", "structure": {"cell": {"a": 4.929, "c": 3.838}, "sites": [["Co", "3f", 0.5, 0, 0], ["Ge", "1a", 0, 0, 0], ["Ge", "2d", "1/3", "2/3", 0.5]], "relaxed_in": "r²SCAN", "starting_structure": "a calculated one from the Alexandria database"}, "values": {"plasma_frequency_eV": 5.13, "rms_fermi_velocity_1e5_m_per_s": 6.49, "resistivity_times_mean_free_path_1e-16_ohm_m2": 12.4, "lowest_plasma_frequency_eV": 2.31, "highest_plasma_frequency_eV": 8.26, "resistivity_times_mean_free_path_along_best_axis_1e-16_ohm_m2": 4.98, "resistivity_times_mean_free_path_along_worst_axis_1e-16_ohm_m2": 48.4}, "ground_state": {"method": "r²SCAN", "program": "dft", "energy_above_hull_meV_per_atom": 42, "magnetic_order": "none"}, "notes_on_the_results": {"notes": ["The plasma frequency is 2.31 eV in the ab plane and 8.26 along c, with a root mean square of 5.13. On their own k-mesh, these sums have 0.32 states per eV and atom at the Fermi level.", "The resistivity times λ is 48.4 × 10⁻¹⁶ Ω m² in the ab plane and 4.98 along c, with a harmonic mean of 12.4.", "Its free electrons move almost only along one direction. Such a metal often opens a gap by a Peierls distortion, which needs a larger cell or less symmetry than the relaxation allows.", "The remaining notes are on the crystal's structure and ground state.", "The crystal lies 42 meV per atom above another structure of this formula, one built by analogy with a form of NiGe, in space group Pnma."]}, "run_times": {"this_property": ["r²SCAN single point with band energies, 3 runs (6 atoms, 640 k-points): from 11 s (bands at 98 k-points) to 23 s (bands at 320 k-points) on 4 vCPUs (AMD EPYC), summing to 45 s.", "BoltzTraP2, band interpolation and Boltzmann transport, 2 runs (6 atoms, 5 bands): 6 s (98 irreducible k-points) and 7 s (189 irreducible k-points) on 4 vCPUs (AMD EPYC).", "Together these used 3.9 vCPU-minutes."]}}